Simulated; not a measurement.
{"formula": "Ta6NbPt", "space_group": "Amm2", "property": "relaxed structure and formation energy", "method": {"name": "r²SCAN", "program": "dft", "known_error": "On alloys and other crystals with few anions or none in our tests, it missed measured formation enthalpies by 0.05 eV per atom and volumes by 1.5% on average. Its competing phases and elements may have used any of our builds. Put on one zero, their energies agreed within 0.13 meV per atom in nine of ten, but about one magnetic run in fifty ended in another state."}, "notes": ["A learned potential took the relaxation's first steps, and DFT finished it. No distortion of lower symmetry was looked for, except any that an order of spins or orbitals brings, so the crystal may be unstable against one.", "The values with spin–orbit coupling rest on a further run, with no atom moved. All the others leave it out.", "The hull is built from a list of measured and predicted phases of these elements, in the same method. Most of those were relaxed by a learned potential and then loosely by DFT, which in a few left the potential's cell as it was.", "In our tests the cohesive energies of 22 transition metals missed by 0.4 eV per atom on average, and a compound carries its elements' errors in proportion.", "The states at the Fermi level are averaged over about 0.1 eV.", "A label such as Ta1 counts that element's sites, in the structure's order.", "The formation energy is relative to bcc Ta, bcc Nb and fcc Pt.", "Our list of phases has no other structure of this formula, so none was compared."], "values": {"formation_energy_eV_per_atom": -0.193, "energy_above_hull_meV_per_atom": 65, "cohesive_energy_eV_per_atom": 7.67, "band_gap_eV": 0.0, "states_at_fermi_level_per_eV_per_atom": 0.81, "unenhanced_sommerfeld_coefficient_mJ_per_K2_per_mol_of_atoms": 1.91, "density_g_per_cm3": 16.31, "volume_Å3_per_atom": 17.48, "magnetic_order": "none", "formation_energy_with_spin_orbit_eV_per_atom": -0.199, "band_gap_with_spin_orbit_eV": 0.0, "states_at_fermi_level_with_spin_orbit_per_eV_per_atom": 0.82, "dimensions_of_bonding": 3, "is_polar": true, "nearest_neighbours_Å": {"Ta–Nb": 2.8, "Ta–Ta": 2.8, "Ta–Pt": 2.81}, "neighbours": {"Ta1": "10 Ta (6 at 2.80 to 2.85 and 4 at 3.25 Å), 2 Pt at 2.85 Å and 2 Nb at 3.23 and 3.32 Å", "Ta2": "2 Nb at 2.82 Å, 10 Ta (2 at 2.82, 4 at 2.83 and 4 at 3.25 Å) and 2 Pt at 3.27 and 3.29 Å", "Ta3": "10 Ta (6 at 2.80 to 2.85 and 4 at 3.25 to 3.28 Å), 2 Nb at 2.80 and 2.85 Å and 2 Pt at 3.28 Å", "Ta4": "2 Pt at 2.81 and 2.84 Å, 10 Ta (6 at 2.82 to 2.84 and 4 at 3.25 to 3.28 Å) and 2 Nb at 3.28 Å", "Nb": "12 Ta (6 at 2.80 to 2.85 and 6 at 3.23 to 3.32 Å) and 2 Pt at 2.85 Å", "Pt": "12 Ta (6 at 2.81 to 2.85 and 6 at 3.27 to 3.29 Å) and 2 Nb at 2.85 Å"}, "lowest_mixture_of_other_formulas": [{"formula": "Ta13Pt3", "space_group": "Pmmm", "share_of_atoms": 0.5, "formation_energy_eV_per_atom": -0.381, "structure_is_from": "our own calculations"}, {"formula": "Ta4Nb4Pt", "space_group": "I4/mmm", "share_of_atoms": 0.281, "formation_energy_eV_per_atom": -0.23, "structure_is_by_analogy": true}, {"formula": "Ta", "space_group": "P-42_1m", "share_of_atoms": 0.219, "formation_energy_eV_per_atom": -0.01, "lies_below_the_elements_reference": true, "structure_is_from": "the Materials Project"}], "energy_above_that_mixture_meV_per_atom": 65}, "structure": {"cell": {"a": 4.632, "b": 9.209, "c": 6.556}, "sites": [["Ta", "2a", 0, 0, 0], ["Ta", "2b", 0.5, 0, 0.2491], ["Ta", "4d", 0, 0.2479, 0.2466], ["Ta", "4e", 0.5, 0.2483, 0.9974], ["Nb", "2a", 0, 0, 0.4933], ["Pt", "2b", 0.5, 0, 0.7476]], "relaxed_in": "r²SCAN", "before_relaxation": {"source": "a calculated one from the Alexandria database", "space_group": "Amm2", "cell": {"a": 4.65, "b": 9.263, "c": 6.587}, "sites": [["Ta", "2a", 0, 0, 0], ["Ta", "2b", 0.5, 0, 0.2488], ["Ta", "4d", 0, 0.2478, 0.2466], ["Ta", "4e", 0.5, 0.2486, 0.9976], ["Nb", "2a", 0, 0, 0.4932], ["Pt", "2b", 0.5, 0, 0.7483]]}}, "notes_on_the_results": {"notes": ["No lower state came from starting with parallel or opposed spins."]}, "run_times": {"relaxation_and_ground_state": ["The learned potential PET-MAD, first guess at the structure, which DFT may not use (8 atoms): 11 s on 4 vCPUs (AMD EPYC).", "r²SCAN single point, 19 runs (8 atoms): from 14 s (240 k-points, light settings) to 35 s (648 k-points) on 4 vCPUs (AMD EPYC), summing to 8.4 min.", "r²SCAN relaxation, 2 runs (8 atoms): 15 s (256 k-points, 7 steps) and 19 s (648 k-points, 4 steps) on 16 vCPUs.", "r²SCAN single point with band energies (8 atoms, 288 k-points, bands at 260 k-points): 12 s on 16 vCPUs (AMD EPYC).", "r²SCAN single point with density of states (8 atoms, 175 k-points, 1,400-point k-mesh for the density of states): 13 s on 16 vCPUs (AMD EPYC).", "r²SCAN+SOC single point with density of states (8 atoms, 175 k-points, 1,400-point k-mesh for the density of states): 31 s on 16 vCPUs (AMD EPYC).", "Together these used 58 vCPU-minutes."]}}